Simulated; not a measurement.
{"formula": "Ag2(O2)F3", "space_group": "P-1", "property": "dielectric response", "method": {"name": "PBEsol perturbation theory, at 0 K", "program": "dft", "known_error": "In our tests of PBEsol on magnetic insulators, nearly all with a U, the electronic permittivity was typically 17% above the measured one (17 crystals, whose mean errors ran from 5 to 40%), and the static one typically 15% off, mostly too high, and at worst by about 43% (19, many measured at room temperature), but no tested crystal had a moment on a 4d or 5d metal."}, "notes": ["HSE06, or a U, can also open a gap in a crystal that is really a metal, and an insulator's response then doesn't apply to it.", "The remaining notes are on the crystal's structure and ground state.", "r²SCAN can give a metal moments that are too large, or that the real one lacks, and can choose the wrong order."], "caution": "Some of these results are doubtful; see the notes after them.", "values": {"static_permittivity": null, "electronic_permittivity": null, "ionic_permittivity": null, "refractive_index": null, "principal_refractive_indices": null, "birefringence": null, "reflectance_below_the_gap": null, "electronic_polarisability_Å3_per_formula_unit": null, "static_permittivity_tensor": null, "electronic_permittivity_tensor": null, "born_charges_e": null, "infrared_active_frequencies_cm-1": null, "permittivity_that_each_adds": null, "other_optical_frequencies_cm-1": null, "highest_polar_longitudinal_frequency_cm-1": null}, "structure": {"cell": {"a": 3.689, "b": 5.72, "c": 4.777, "alpha": 76.64, "beta": 83.76, "gamma": 84.52}, "sites": [["Ag", "2i", 0.331, 0.2935, 0.8474], ["O", "2i", 0.4013, 0.9382, 0.4577], ["F", "1a", 0, 0, 0], ["F", "2i", 0.2387, 0.4649, 0.2423]], "relaxed_in": "r²SCAN", "starting_structure": "a calculated one from the Alexandria database"}, "ground_state": {"method": "r²SCAN", "program": "dft", "energy_above_hull_meV_per_atom": 77, "magnetic_order": "antiferromagnetic", "kind_of_order_is_decided_in_this_method": false}, "notes_on_the_results": {"notes": ["No permittivity is given. In r²SCAN the gap is under 0.3 eV, so the crystal was relaxed again in PBEsol. These results are for that crystal, and the structure that is given is the one from which it began. The new cell is 8.2% larger. In PBEsol the crystal has no gap, so it screens a steady field completely.", "The crystal has no gap in r²SCAN, and a separate run found one of 0.33 eV in HSE06.", "The remaining notes are on the crystal's structure and ground state.", "The magnetic order is undecided, since the lowest states are too close to rank with confidence.", "The crystal's O₂ or O₃ groups have unpaired electrons, which r²SCAN spreads into a band. The superoxides of K, Rb and Cs are really insulators (Kováčik et al., 2012, arXiv:1206.1423), and this crystal may well be one too."]}, "run_times": {"this_property": ["PBEsol single point (14 atoms, 48 k-points, spin-polarised): 22 s on 4 vCPUs (Intel Xeon).", "PBEsol single point (14 atoms, 490 k-points, spin-polarised): 28 s on 16 vCPUs (Intel Xeon).", "PBEsol relaxation, 2 runs (14 atoms, spin-polarised): 28 s (180 k-points, 2 steps) and 43 s (210 k-points, 12 steps) on 16 vCPUs (Intel Xeon).", "PBEsol single point with band energies, 3 runs (14 atoms, 490 k-points, spin-polarised): from 21 s (bands at 74 k-points) to 59 s (bands at 601 k-points) on 16 vCPUs, summing to 2.0 min.", "Together these used 60 vCPU-minutes."]}}